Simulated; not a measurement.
{"material": "amorphous In₄₁Sn₂₃Zn₂₂W₁₄ oxide", "nominal_atomic_percent": {"In": 15.1, "O": 63.17, "Sn": 8.47, "W": 5.16, "Zn": 8.1}, "how_its_cells_were_made": "The learned potential PET-MAD-S 1.6 cooled 6 melts of about 101 atoms (starting temperature 3300 to 4300 K) at 72 to 94 K/ps, with its pressure corrected to DFT's, to 45% of their starting temperature, and then to 300 K in a few ps. VASP, in r²SCAN+rVV10 without spin, then relaxed each glass's atoms and volume at 0 K. Springs kept the hot anions from pairing. So fast a quench leaves more disorder than a real glass has, and the composition may really crystallise or unmix.", "cell": "Number 1 of 6. One cell's values scatter about the glass's.", "atoms_in_the_cell": {"In": 16, "O": 65, "Sn": 9, "W": 5, "Zn": 8}, "structure": {"method": "A learned potential's quench, last relaxed in r²SCAN+rVV10 by our DFT code.", "cubic_cell_side_angstrom": 10.96, "positions_angstrom": {"In": [[0.46, 7.62, 7.0], [3.53, 1.64, 4.38], [1.41, 4.98, 8.94], [10.07, 1.79, 9.96], [8.8, 7.72, 4.19], [6.67, 10.05, 6.45], [7.6, 3.83, 9.35], [3.56, 0.05, 7.42], [2.54, 8.67, 9.84], [3.52, 6.78, 7.1], [2.87, 1.72, 10.03], [10.0, 10.58, 6.56], [6.33, 0.77, 9.5], [8.56, 9.3, 9.12], [1.63, 0.38, 1.79], [0.92, 6.3, 3.88]], "O": [[9.05, 1.46, 3.15], [7.84, 1.96, 10.57], [10.41, 9.07, 8.07], [5.46, 10.6, 8.0], [3.45, 0.73, 2.59], [8.38, 3.78, 5.82], [2.01, 1.73, 6.06], [2.49, 6.67, 2.3], [7.42, 6.39, 5.13], [4.67, 2.71, 5.78], [5.46, 4.38, 9.56], [7.16, 7.14, 2.54], [0.73, 8.01, 0.02], [0.98, 2.26, 2.86], [10.5, 7.74, 2.94], [2.36, 4.06, 1.45], [10.59, 5.96, 8.33], [2.37, 10.7, 9.12], [10.18, 1.65, 5.94], [3.87, 2.07, 8.24], [8.38, 9.48, 2.05], [6.32, 6.85, 10.95], [5.21, 7.51, 6.1], [9.96, 2.81, 0.89], [7.62, 8.39, 7.43], [0.37, 4.08, 6.4], [0.79, 9.58, 5.74], [2.67, 9.89, 0.66], [6.87, 9.13, 4.48], [2.42, 4.72, 4.04], [4.73, 1.25, 10.76], [1.34, 2.93, 8.64], [6.97, 9.86, 10.34], [3.04, 5.36, 10.19], [9.29, 9.78, 4.73], [8.31, 4.86, 0.01], [10.88, 4.78, 2.72], [2.01, 7.14, 5.52], [1.17, 1.81, 0.19], [10.8, 10.49, 2.13], [5.02, 5.59, 3.81], [6.67, 0.88, 2.19], [1.95, 7.09, 8.49], [3.89, 10.81, 5.37], [5.85, 4.86, 6.79], [10.18, 6.52, 5.57], [8.88, 7.87, 10.86], [5.28, 9.31, 1.71], [7.13, 0.76, 5.28], [7.34, 3.97, 2.57], [9.47, 3.21, 8.37], [4.76, 5.22, 1.21], [3.34, 4.64, 7.51], [6.49, 2.54, 8.0], [4.41, 3.12, 3.09], [8.27, 0.09, 7.74], [3.79, 7.57, 0.08], [4.11, 8.26, 3.84], [0.02, 0.92, 8.16], [5.04, 6.82, 8.67], [10.0, 10.52, 10.42], [2.0, 9.41, 3.29], [8.02, 5.62, 8.16], [0.39, 4.95, 10.9], [3.12, 8.95, 7.12]], "Sn": [[3.39, 8.53, 1.95], [8.05, 2.32, 1.69], [9.52, 4.93, 6.94], [6.63, 6.69, 7.25], [2.76, 9.12, 5.13], [6.96, 8.56, 0.91], [10.2, 8.99, 1.01], [7.87, 10.88, 3.58], [5.84, 7.4, 4.15]], "W": [[4.82, 3.47, 7.36], [0.59, 2.36, 6.94], [3.74, 4.71, 2.82], [4.78, 5.9, 10.37], [0.59, 3.51, 1.67]], "Zn": [[1.63, 6.3, 0.61], [8.01, 1.99, 6.55], [4.97, 0.34, 1.48], [0.1, 9.61, 3.83], [0.5, 10.3, 9.19], [7.42, 4.48, 4.38], [9.7, 6.02, 10.31], [7.17, 5.51, 1.4]]}}, "density": {"method": "The volume that VASP's r²SCAN+rVV10 gave after the learned potential's quench.", "known_error": "It was 4% from the measured density (root mean square) in 45 oxide glasses and dense films.", "g_per_cm3": 6.8}, "thermal_conductivity": {"method": "Calculated by the harmonic theory of Allen and Feldman, in r²SCAN+rVV10 without spin, by our plane-wave PAW DFT code. That relaxed the cell's atoms again at its volume, to 0.003 eV/Å, and found its force constants by perturbation theory, at 500 eV and Γ. They were interpolated to 4×4×4 wavevectors, with the long-ranged forces of the Born charges. A mode's diffusivity sums its couplings to the others by the heat flux, and we gave that sum's delta function a Gaussian's standard deviation of 0.99 meV, which is four spacings of the lower half of the modes. The modes have Bose–Einstein statistics, and the structure is frozen at every temperature. Anharmonicity, the long free paths of sound waves, any electrons' heat and a film's interfaces are left out.", "known_error": "It usually reads low, and it failed its check on films. For about 55 bulk oxide glasses at room temperature, it gave a median 0.8 of the measured value, and 0.65 to 1.1 for eight in ten. About a quarter of those were measured as diffusivities, which we multiplied by our own heat capacities. For 19 oxide and nitride films the median was 0.8 too, but that range was 0.5 to 1.6, and it predicted the changes between one laboratory's films no better than assuming none. In–Zn and In–Ga–Zn oxides read 0.45 to 0.75, and no oxide of Hf or Zr could be checked. Other temperatures are nearly unchecked, and the cold values can be much lower still, as Si₃N₄'s was at 100 K.", "at_300_k_w_per_m_k": 0.778, "along_x_y_and_z_at_300_k_w_per_m_k": [0.802, 0.735, 0.795], "by_temperature_w_per_m_k": {"100 K": 0.435, "150 K": 0.573, "200 K": 0.668, "250 K": 0.733, "300 K": 0.778, "400 K": 0.832, "500 K": 0.862, "600 K": 0.88}}, "dielectric_response": {"method": "Perturbation theory in r²SCAN+rVV10 by our DFT code, on a shifted 2×2×2 mesh, with the ions' part from the harmonic modes at Γ. One soft mode can dominate that part in a cell.", "known_error": "These weren't themselves checked against measurements. In 356 oxide cells both constants were a median 2% above those of a method in VASP, whose static constant erred by about 25% against measured oxides. That one was 1.6 to 1.8 times too high for five of nine films with much La or Zr, and only 0.4 to 0.6 of the four highest measured constants, those of Nb₂O₅, SrTa₂O₆, LaLuO₃ and a bismuth borate.", "electronic_dielectric_constant": 4.44, "static_dielectric_constant": 18.6, "mean_born_charges_e": {"In": 3.41, "O": -2.18, "Sn": 4.2, "W": 6.29, "Zn": 2.21}}, "run_times": ["r²SCAN+rVV10 relaxation, perturbation theory with a field and Allen–Feldman sums in our DFT code (103 atoms): 662 s on 16 vCPUs (AMD EPYC)."]}